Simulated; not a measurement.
{"formula": "NbNiGa", "space_group": "F-43m", "property": "band gap under pressure", "method": {"name": "r²SCAN, from cells of slightly less and more volume with the shape and atoms relaxed, at 0 K", "program": "dft", "known_error": "In our tests of r²SCAN on nine mostly stiff crystals without moments, the gap's dE/d ln V was on average 1.0 eV from the measured one and its dE/dP 7 meV per GPa, though a soft crystal's error per GPa can be many times that."}, "notes": ["The remaining notes are on the crystal's structure and ground state.", "In an intermetallic compound, boride, carbide or silicide of a transition metal, the gap in r²SCAN can be too wide as well as too narrow."], "caution": "Some of these results are doubtful; see the notes after them.", "values": {"gap_slope_with_pressure_meV_per_GPa": -2.5, "gap_slope_with_log_volume_eV": 0.42, "least_direct_gap_slope_with_log_volume_eV": 0.42, "hydrostatic_bulk_modulus_GPa": 171}, "structure": {"cell": {"a": 5.71}, "sites": [["Nb", "4a", 0, 0, 0], ["Ni", "4c", 0.25, 0.25, 0.25], ["Ga", "4b", 0.5, 0.5, 0.5]], "relaxed_in": "r²SCAN", "starting_structure": "a calculated one from the Alexandria database"}, "ground_state": {"method": "r²SCAN", "program": "dft", "energy_above_hull_meV_per_atom": 0, "band_gap_eV": 0.33, "magnetic_order": "none"}, "notes_on_the_results": {"notes": ["With 1% less and more volume (steps of 0.01 in ln V), and the shape and atoms relaxed, the pressure changes by +1.75 and −1.67 GPa, which is a bulk modulus of 171 GPa.", "The r²SCAN gap changes by −4 meV when squeezed and by +4 meV when stretched, so dE/d ln V is 0.42 eV and dE/dP is −2.5 meV per GPa.", "The gap stays direct, so the least direct gap has nearly the same slope.", "A slope of under 1 eV in the volume is within the method's error, so even its sign is unsure."]}, "run_times": {"this_property": ["r²SCAN relaxation in a fixed cell, 3 runs (3 atoms, 9×9×9 k-mesh, 1 step): 7 to 8 s each on 4 vCPUs (AMD EPYC), summing to 23 s.", "r²SCAN single point with band energies, 3 runs (3 atoms, 8×8×8 k-mesh, bands at 33 k-points): 5 to 6 s each on 4 vCPUs (AMD EPYC), summing to 17 s.", "Together these used 2.7 vCPU-minutes."]}}